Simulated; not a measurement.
{"formula": "MgCO3", "space_group": "R-3c", "property": "the elastic constants, and the bulk, shear and Young's moduli, in HSE06", "method": {"name": "small strains in HSE06, starting from the crystal as relaxed in HSE06", "program": "dft", "run_in": "HSE06", "as_run": ["The DFT code strained the relaxed crystal in HSE06. Its stresses are corrected for a coarse k-mesh by runs of r²SCAN."], "by_quantity": ["bulk modulus: HSE06, Hill's mean"], "in_general": "The crystal is relaxed in HSE06, with D3 dispersion if its ground state is in HSE06+D3 or has layers, chains or molecules, and strained slightly along each independent direction, in its magnetic order. Each cell's atoms are relaxed on a coarse k-mesh, and r²SCAN's change of stress on a fine one corrects for that, except in magnetic, correlated or nearly gapless insulators. The moduli are Hill's means at 0 K. The DFT code relaxes the crystal and each strained cell's atoms, and gives the stresses. Our own scripts combine them and fit the constants."}, "notes": ["The DFT code strained the relaxed crystal in HSE06. Its stresses are corrected for a coarse k-mesh by runs of r²SCAN."], "values": {"bulk_modulus_in_HSE06_in_GPa": 113, "shear_modulus_in_HSE06_in_GPa": 69, "Young's_modulus_in_HSE06_in_GPa": 171}, "structure": {"cell": {"a": 4.634, "c": 15.067}, "sites": [["Mg", "6b", 0, 0, 0], ["C", "6a", 0, 0, 0.25], ["O", "18e", 0.2759, 0, 0.25]], "relaxed_in": "HSE06", "starting_structure": "a measured one from the Crystallography Open Database"}, "notes_on_the_results": {"notes": ["Elastic constants in GPa (atoms relaxed under strains of about 1%, x along a and y in the plane of a and b): C₁₁ = 260, C₁₂ = 76.4, C₁₃ = 57.0, C₃₃ = 155, C₄₄ = 55.0, C₁₄ = 17.8.", "A polycrystal, by Hill's mean: bulk modulus 113 GPa, shear modulus 68.5 GPa, Young's modulus 171 GPa, Poisson's ratio 0.25.", "Held at the hybrid's lattice and not its own, and with its atoms relaxed, r²SCAN gives a bulk modulus of 114 GPa and a shear modulus of 70.3 GPa."]}, "run_times": {"this_calculation": ["r²SCAN relaxation in a fixed cell for the elastic constants (10 atoms, 200 k-points, 3 steps): 15 s on 4 vCPUs (Intel Xeon).", "r²SCAN relaxation in a fixed cell for the elastic constants, 4 runs (10 atoms, 200 k-points): from 8 s (4 steps) to 15 s (5 steps) on 16 vCPUs, summing to 47 s.", "HSE06 relaxation in a fixed cell for the elastic constants, 4 runs (10 atoms, 36 k-points, 3 steps): 22 to 63 s each on 16 vCPUs (Intel Xeon), summing to 2.5 min.", "r²SCAN single point for the elastic constants, 8 runs (10 atoms): from 6 s (36 k-points) to 17 s (200 k-points) on 4 vCPUs (Intel Xeon), summing to 85 s.", "Together these used 58 vCPU-minutes."]}}